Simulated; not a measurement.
{"formula": "Sr(BH4)2", "space_group": "Pbcn", "property": "elastic stiffness", "method": {"name": "r²SCAN, from the stresses under strains of about 1% with the atoms relaxed, at 0 K", "program": "dft", "known_error": "In our tests of r²SCAN on semiconductors and insulators without moments, the bulk modulus was typically 6% from the measured one (167 crystals), and the shear modulus 4%, mostly too high (57)."}, "notes": ["The constants are the independent ones, in Voigt's notation, with x along a and y in the plane of a and b.", "The first three moduli are a polycrystal's, as Hill's means of Reuss's and Voigt's bounds, and they give the sound speeds and the Debye temperature. The hydrostatic bulk modulus is a single crystal's, in the limit of zero pressure. The minimum conductivity is Cahill's estimate of what vibrations alone would carry in the same solid fully disordered, at high temperature, and isn't the crystal's.", "An elastically stable crystal can still have unstable vibrations.", "The remaining notes are on the crystal's structure and ground state.", "The gap in r²SCAN is typically 20 to 30% too narrow, by our tests."], "values": {"bulk_modulus_GPa": 23.8, "shear_modulus_GPa": 7.5, "young_modulus_GPa": 20.3, "poisson_ratio": 0.36, "elastically_stable": true, "elastic_constants_GPa": {"C11": 29.2, "C12": 19.4, "C13": 16.2, "C22": 35.2, "C23": 18.6, "C33": 43.5, "C44": 9.9, "C55": 7.3, "C66": 4.4}, "density_g_per_cm3": 1.75, "hydrostatic_bulk_modulus_GPa": 23.5, "bulk_modulus_bounds_GPa": [23.5, 24.0], "shear_modulus_bounds_GPa": [7.1, 7.9], "universal_anisotropy_index": 0.62, "bulk_over_shear_modulus": 3.18, "young_moduli_along_x_y_z_GPa": [17.5, 20.5, 31.8], "linear_compressibilities_along_x_y_z_per_TPa": [20.9, 11.4, 10.3], "longitudinal_sound_speed_km_per_s": 4.39, "transverse_sound_speed_km_per_s": 2.07, "mean_sound_speed_km_per_s": 2.33, "debye_temperature_K": 320, "minimum_lattice_thermal_conductivity_W_per_m_K": 1.0}, "structure": {"cell": {"a": 6.759, "b": 8.523, "c": 7.744}, "sites": [["Sr", "4c", 0, 0.1335, 0.25], ["B", "8d", 0.2105, 0.1529, 0.5765], ["H", "8d", 0.0358, 0.1166, 0.5823], ["H", "8d", 0.2068, 0.3934, 0.2072], ["H", "8d", 0.2079, 0.4044, 0.9513], ["H", "8d", 0.2095, 0.2956, 0.5654]], "relaxed_in": "r²SCAN", "starting_structure": "a calculated one from the Materials Cloud three-dimensional crystals database, as copied in the data set Massive Atomic Diversity"}, "ground_state": {"method": "r²SCAN", "program": "dft", "energy_above_hull_meV_per_atom": 0, "magnetic_order": "none"}, "run_times": {"this_property": ["r²SCAN relaxation in a fixed cell for the elastic constants, 7 runs (44 atoms, 48 k-points): from 12 s (1 step) to 25 s (5 steps) on 16 vCPUs (AMD EPYC), summing to 2.3 min."]}}